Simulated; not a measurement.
{"formula": "La2Ag4Zn3Ga", "space_group": "P-4m2", "property": "plasma frequency and Fermi velocity", "method": {"name": "r²SCAN", "program": "The DFT code and BoltzTraP2 26.3.1", "known_error": "In our tests on 28 metals, its plasma frequencies missed the measured ones by 13% in the median and were mostly too high, most of all in the magnets Fe and FeSn, at 1.7 and 2.6 times the measured."}, "notes": ["BoltzTraP2 interpolated the bands from 1560 irreducible k-points. The sums over the Fermi surface are at 300 K, without spin–orbit coupling. The plasma frequency is Drude's, unscreened. All electrons are taken to have one mean free path λ, which isn't calculated. Correlations that make electrons heavier are left out."], "structure": {"cell": {"a": 4.43, "c": 10.726}, "sites": [["La", "2g", 0, 0.5, 0.2593], ["Ag", "1a", 0, 0, 0], ["Ag", "1b", 0.5, 0.5, 0], ["Ag", "2g", 0, 0.5, 0.6302], ["Zn", "1c", 0.5, 0.5, 0.5], ["Zn", "2g", 0, 0.5, 0.868], ["Ga", "1d", 0, 0, 0.5]], "relaxed_in": "r²SCAN", "starting_structure": "a calculated one from the Alexandria database"}, "values": {"plasma_frequency_eV": 3.93, "rms_fermi_velocity_1e5_m_per_s": 4.23, "resistivity_times_mean_free_path_1e-16_ohm_m2": 14.6, "lowest_plasma_frequency_eV": 2.99, "highest_plasma_frequency_eV": 4.32, "resistivity_times_mean_free_path_along_best_axis_1e-16_ohm_m2": 11.9, "resistivity_times_mean_free_path_along_worst_axis_1e-16_ohm_m2": 27.4}, "ground_state": {"method": "r²SCAN", "program": "dft", "energy_above_hull_meV_per_atom": 77, "magnetic_order": "none"}, "notes_on_the_results": {"notes": ["The plasma frequency is 4.32 eV in the ab plane and 2.99 along c, with a root mean square of 3.93. On their own k-mesh, these sums have 0.70 states per eV and atom at the Fermi level.", "The resistivity times λ is 11.9 × 10⁻¹⁶ Ω m² in the ab plane and 27.4 along c, with a harmonic mean of 14.6."]}, "run_times": {"this_property": ["r²SCAN single point with band energies (10 atoms, 256 k-points, bands at 50 k-points): 49 s on 4 vCPUs (Intel Xeon).", "r²SCAN single point with band energies, 9 runs (10 atoms, 256 k-points): from 25 s (bands at 252 k-points) to 55 s (bands at 320 k-points) on 16 vCPUs, summing to 6.3 min.", "BoltzTraP2, band interpolation and Boltzmann transport, 5 runs (10 atoms): from 3 s (8 bands, 50 irreducible k-points) to 18 s (9 bands, 1,560 irreducible k-points) on 4 vCPUs (AMD EPYC), summing to 38 s.", "Together these used 1.8 vCPU-hours."]}}